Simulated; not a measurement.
{"formula": "NaY(CN2)2", "space_group": "Pbcn", "property": "relaxed structure and formation energy", "method": {"name": "r²SCAN", "program": "dft", "known_error": "On compounds other than oxides and halides in our tests, it missed measured formation enthalpies by 0.06 eV per atom and volumes by 1.6% on average. Its competing phases and elements may have used any of our builds. Put on one zero, their energies agreed within 0.13 meV per atom in nine of ten, but about one magnetic run in fifty ended in another state."}, "notes": ["A learned potential took the relaxation's first steps, and DFT finished it. No distortion of lower symmetry was looked for, except any that an order of spins or orbitals brings, so the crystal may be unstable against one.", "The hull is built from a list of measured and predicted phases of these elements, in the same method. Most of those were relaxed by a learned potential and then loosely by DFT, which in a few left the potential's cell as it was.", "In our tests the cohesive energies of 22 transition metals missed by 0.4 eV per atom on average, and a compound carries its elements' errors in proportion.", "A label such as N1 counts that element's sites, in the structure's order.", "The formation energy is relative to bcc Na, hcp Y (ferromagnetic in r²SCAN, unlike the real metal; the moments lower that metal by about 40 meV per Y atom), graphite and N₂ molecules.", "Our list of phases has no other structure of this formula, so none was compared.", "The gap in r²SCAN is typically 20 to 30% too narrow, by our tests."], "values": {"formation_energy_eV_per_atom": -0.869, "energy_above_hull_meV_per_atom": 0, "cohesive_energy_eV_per_atom": 5.82, "band_gap_eV": 4.23, "gap_is_direct": true, "least_direct_gap_eV": 4.23, "density_g_per_cm3": 2.79, "volume_Å3_per_atom": 14.3, "magnetic_order": "none", "dimensions_of_bonding": 3, "is_polar": false, "nearest_neighbours_Å": {"C–N": 1.21, "Y–N": 2.32, "Na–N": 2.51}, "neighbours": {"Na": "6 N (2 at 2.51, 2 at 2.57 and 2 at 2.63 Å) [NaN₆ octahedron, angles 79 to 101°]", "Y": "6 N (2 at 2.32, 2 at 2.36 and 2 at 2.39 Å) [YN₆ octahedron, angles 78 to 97°]", "C": "2 N at 1.21 and 1.24 Å (180° apart)", "N1": "1 C at 1.24 Å, 2 Y at 2.36 and 2.39 Å and 1 Na at 2.63 Å", "N2": "1 C at 1.21 Å, 1 Y at 2.32 Å and 2 Na at 2.51 and 2.57 Å"}, "shortest_distances_of_other_pairs_Å": {"Na–Y": 3.6, "Na–Na": 3.61, "Y–Y": 3.68}, "lowest_mixture_of_other_formulas": [{"formula": "Y2(CN2)3", "space_group": "C2/m", "share_of_atoms": 0.688, "formation_energy_eV_per_atom": -0.935, "structure_is_by_analogy": true}, {"formula": "Na2CN2", "space_group": "C2/m", "share_of_atoms": 0.312, "formation_energy_eV_per_atom": -0.58, "structure_is_from": "the Materials Project"}], "energy_above_that_mixture_meV_per_atom": -45}, "structure": {"cell": {"a": 9.917, "b": 7.335, "c": 6.29}, "sites": [["Na", "4c", 0, 0.1213, 0.25], ["Y", "4c", 0, 0.6307, 0.25], ["C", "8d", 0.2467, 0.3779, 0.0853], ["N", "8d", 0.1232, 0.3977, 0.0688], ["N", "8d", 0.1322, 0.1408, 0.6014]], "relaxed_in": "r²SCAN", "before_relaxation": {"source": "a guess, made by putting other elements into another crystal's structure, and relaxing or resizing it with learned potentials", "space_group": "Pbcn", "cell": {"a": 9.881, "b": 7.377, "c": 6.339}, "sites": [["Na", "4c", 0, 0.12, 0.25], ["Y", "4c", 0, 0.6287, 0.25], ["C", "8d", 0.2473, 0.3767, 0.0848], ["N", "8d", 0.1235, 0.3967, 0.0691], ["N", "8d", 0.1311, 0.1412, 0.6001]]}}, "notes_on_the_results": {"notes": ["Through its 6 N, Na shares edges with 2 Na and 4 Y. Through its 6 N, Y shares edges with 4 Na and 2 Y. That count leaves out C.", "The relaxed crystal is itself among the listed phases, one built by analogy with a form of LiYC₂N₄.", "No moments survive from a start with parallel spins.", "The band gap is direct, at Γ."]}, "run_times": {"relaxation_and_ground_state": ["The learned potential PET-MAD, first guess at the structure, which DFT may not use (32 atoms): 9 s on 4 vCPUs (AMD EPYC).", "r²SCAN single point (32 atoms, 24 k-points, spin-polarised): 17 s on 4 vCPUs (Intel Xeon).", "r²SCAN single point (32 atoms, 90 k-points): 5 s on 16 vCPUs (AMD EPYC).", "r²SCAN relaxation (32 atoms, 24 k-points, 6 steps): 16 s on 16 vCPUs (Intel Xeon).", "r²SCAN single point with band energies (32 atoms, 24 k-points, bands at 57 k-points): 16 s on 16 vCPUs (Intel Xeon).", "r²SCAN single point with band energies (32 atoms, 24 k-points, bands at 4 k-points): 12 s on 4 vCPUs (Intel Xeon).", "Together these used 12 vCPU-minutes."]}}